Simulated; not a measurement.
{"material": "Cu(001) on SrVO₃(110) (cubic perovskite structure)", "family": "metal films on metallic oxides", "design": {"metal": "Cu(001)", "substrate": "SrVO3(110)"}, "interface": "Cu(001) on SrVO₃(110) (cubic perovskite structure)", "metal_structure": "fcc", "model": "A clean film on a clean face, at 0 K. It is strained to a common cell with at least six of its atoms to a layer, and never to a smaller one or a multiple of that, even where the two lattices match, so it usually meets the face at many different sites. The work of adhesion is the work to part them, or twice the metal's surface energy if that is less. The contact angle follows from it by the Young–Dupré equation.", "method": "r²SCAN+rVV10 with PAW at 450 eV, in the DFT code. The learned potential PET-MAD searched for the face's reconstruction and the film's placing, and DFT relaxed the lowest that it found, with the ceramic's lower half held and the film's outer layers rigid. There is no dipole correction. Each material's crystal and surface energy, and an insulator's band edges, were calculated once beforehand, and aren't among this design's timed runs.", "check_against_measurements": {"summary": "No measurement of wetting was found for these crystals, so the values are unchecked. On insulating oxides and halides, the same method's changes were 0.73 J/m² off, against 0.84 for predicting none.", "properties": {}}, "warnings": ["This face is polar, so half of its outermost plane was moved to the slab's other side. A real one may be compensated otherwise."], "caution": "Some of these results are doubtful; see the notes after them.", "work_of_adhesion_J_per_m2": 1.14, "work_to_part_J_per_m2": 1.14, "work_to_part_before_sides_relax_J_per_m2": 1.46, "work_to_part_by_PET_MAD_J_per_m2": 0.8, "given_back_as_sides_relax_J_per_m2": {"film": 0.05, "ceramic": 0.27}, "contact_angle_degrees": 116, "metal_surface_energy_J_per_m2": 2.02, "ceramic_surface_energy_mean_of_both_faces_J_per_m2": 1.66, "first_layer_above_highest_ceramic_atom_angstrom": 1.58, "first_layer_to_nearest_ceramic_atom": {"Cu–O": {"least_angstrom": 1.95, "mean_angstrom": 2.43, "film_atoms": 10, "film_atoms_near_the_least": 6, "near_means_within_angstrom": 0.35}, "Cu–V": {"least_angstrom": 2.9, "mean_angstrom": 3.46, "film_atoms": 10, "film_atoms_near_the_least": 3, "near_means_within_angstrom": 0.35}, "Cu–Sr": {"least_angstrom": 3.09, "mean_angstrom": 3.45, "film_atoms": 10, "film_atoms_near_the_least": 5, "near_means_within_angstrom": 0.35}}, "in_the_top_angstrom_of_a_cell_of_the_bare_face": "1 O", "area_angstrom2": 61.8, "film_principal_strains": [0.0171, -0.041], "angle_as_laid_between_film_shortest_in_plane_bond_and_face_shortest_repeat_degrees": 25.2, "k_mesh": [5, 2, 1], "crystals": ["SrVO₃ is indexed in Pm-3m, with a = 3.818 Å, as DFT relaxed it. It started from the Crystallography Open Database's entry 1512117, which PET-MAD relaxed first."], "structure_relaxed_by_PET_MAD": {"cell_angstrom": [[-5.399, 0.0, 0.0], [0.0, -11.453, 0.0], [0.0, 0.0, 28.575]], "elements": ["O", "O", "O", "V", "V", "V", "O", "O", "O", "Sr", "Sr", "Sr", "O", "O", "O", "O", "O", "O", "V", "V", "V", "O", "O", "O", "Sr", "Sr", "Sr", "O", "O", "O", "O", "O", "O", "V", "V", "V", "O", "O", "O", "Sr", "Sr", "Sr", "O", "O", "O", "O", "O", "O", "V", "V", "V", "O", "O", "O", "Sr", "Sr", "Sr", "O", "O", "O", "Cu", "Cu", "Cu", "Cu", "Cu", "Cu", "Cu", "Cu", "Cu", "Cu", "Cu", "Cu", "Cu", "Cu", "Cu", "Cu", "Cu", "Cu", "Cu", "Cu", "Cu", "Cu", "Cu", "Cu", "Cu", "Cu", "Cu", "Cu", "Cu", "Cu", "Cu", "Cu", "Cu", "Cu", "Cu", "Cu", "Cu", "Cu", "Cu", "Cu"], "positions_angstrom": [[-1.288, -5.726, 5.5], [-1.288, -1.908, 5.5], [-1.288, -9.543, 5.5], [-2.525, -5.718, 6.653], [-2.525, -1.9, 6.653], [-2.525, -9.536, 6.653], [-2.823, -7.637, 6.605], [-2.823, -3.819, 6.605], [-2.823, -0.001, 6.605], [-0.014, -7.632, 6.672], [-0.014, -3.814, 6.672], [-0.014, -11.45, 6.672], [-1.47, -5.727, 8.088], [-1.47, -1.909, 8.088], [-1.47, -9.545, 8.088], [-4.181, -5.727, 7.831], [-4.181, -1.909, 7.831], [-4.181, -9.544, 7.831], [-0.019, -5.728, 9.356], [-0.019, -1.91, 9.356], [-0.019, -9.545, 9.356], [-0.011, -7.635, 9.327], [-0.011, -3.817, 9.327], [-0.011, -11.453, 9.327], [-2.765, -7.636, 9.336], [-2.765, -3.818, 9.336], [-2.765, -11.453, 9.336], [-4.049, -5.727, 10.686], [-4.049, -1.909, 10.686], [-4.049, -9.545, 10.686], [-1.35, -5.727, 10.686], [-1.35, -1.909, 10.686], [-1.35, -9.545, 10.686], [-2.72, -5.734, 12.037], [-2.724, -1.911, 12.025], [-2.713, -9.538, 12.037], [-2.701, -7.634, 12.041], [-2.707, -3.824, 12.067], [-2.703, 0.002, 12.059], [-0.048, -7.64, 12.029], [-0.048, -3.833, 12.022], [-0.046, 0.016, 12.022], [-1.427, -5.749, 13.541], [-1.445, -1.915, 13.54], [-1.42, -9.522, 13.516], [-4.119, -5.762, 13.357], [-4.112, -1.904, 13.348], [-4.121, -9.519, 13.337], [-5.305, -5.719, 14.727], [-5.332, -1.907, 14.672], [-5.286, -9.548, 14.724], [-0.063, -7.657, 14.851], [-0.048, -3.834, 14.715], [-0.075, 0.022, 14.724], [-2.703, -7.636, 14.717], [-2.733, -3.831, 14.743], [-2.732, -11.438, 14.707], [-4.002, -5.721, 16.019], [-4.188, -1.893, 16.046], [-3.878, -9.585, 15.936], [-7.841, -9.218, 17.528], [-5.802, -7.914, 17.566], [-8.911, -6.852, 17.65], [-6.741, -11.456, 17.719], [-10.093, -10.219, 17.604], [-7.776, -14.851, 17.815], [-5.667, -13.716, 17.574], [-8.87, -12.572, 17.685], [-6.787, -17.098, 17.649], [-9.986, -16.027, 17.617], [-9.474, -8.544, 19.417], [-7.326, -7.429, 19.422], [-5.155, -6.295, 19.455], [-8.4, -10.835, 19.438], [-6.237, -9.684, 19.425], [-9.471, -14.286, 19.476], [-7.268, -13.126, 19.479], [-5.115, -11.975, 19.461], [-8.389, -16.579, 19.49], [-6.163, -15.449, 19.464], [-7.838, -9.129, 21.294], [-5.678, -7.984, 21.294], [-8.918, -6.839, 21.294], [-6.758, -11.42, 21.294], [-9.998, -10.275, 21.294], [-7.838, -14.856, 21.294], [-5.678, -13.711, 21.294], [-8.918, -12.565, 21.294], [-6.758, -17.147, 21.294], [-9.998, -16.001, 21.294], [-9.458, -8.557, 23.075], [-7.298, -7.411, 23.075], [-5.138, -6.266, 23.075], [-8.378, -10.847, 23.075], [-6.218, -9.702, 23.075], [-9.458, -14.283, 23.075], [-7.298, -13.138, 23.075], [-5.138, -11.993, 23.075], [-8.378, -16.574, 23.075], [-6.218, -15.429, 23.075]]}, "structure_relaxed_by_DFT": {"cell_angstrom": [[-5.399, 0.0, 0.0], [0.0, -11.453, 0.0], [0.0, 0.0, 28.575]], "elements": ["O", "O", "O", "V", "V", "V", "O", "O", "O", "Sr", "Sr", "Sr", "O", "O", "O", "O", "O", "O", "V", "V", "V", "O", "O", "O", "Sr", "Sr", "Sr", "O", "O", "O", "O", "O", "O", "V", "V", "V", "O", "O", "O", "Sr", "Sr", "Sr", "O", "O", "O", "O", "O", "O", "V", "V", "V", "O", "O", "O", "Sr", "Sr", "Sr", "O", "O", "O", "Cu", "Cu", "Cu", "Cu", "Cu", "Cu", "Cu", "Cu", "Cu", "Cu", "Cu", "Cu", "Cu", "Cu", "Cu", "Cu", "Cu", "Cu", "Cu", "Cu", "Cu", "Cu", "Cu", "Cu", "Cu", "Cu", "Cu", "Cu", "Cu", "Cu", "Cu", "Cu", "Cu", "Cu", "Cu", "Cu", "Cu", "Cu", "Cu", "Cu"], "positions_angstrom": [[-1.288, -5.726, 5.5], [-1.288, -1.908, 5.5], [-1.288, -9.543, 5.5], [-2.525, -5.718, 6.653], [-2.525, -1.9, 6.653], [-2.525, -9.536, 6.653], [-2.823, -7.637, 6.605], [-2.823, -3.819, 6.605], [-2.823, -0.001, 6.605], [-0.014, -7.632, 6.672], [-0.014, -3.814, 6.672], [-0.014, -11.45, 6.672], [-1.47, -5.727, 8.088], [-1.47, -1.909, 8.088], [-1.47, -9.545, 8.088], [-4.181, -5.727, 7.831], [-4.181, -1.909, 7.831], [-4.181, -9.544, 7.831], [-0.019, -5.728, 9.356], [-0.019, -1.91, 9.356], [-0.019, -9.545, 9.356], [-0.011, -7.635, 9.327], [-0.011, -3.817, 9.327], [-0.011, -11.453, 9.327], [-2.765, -7.636, 9.336], [-2.765, -3.818, 9.336], [-2.765, -11.453, 9.336], [-4.049, -5.727, 10.686], [-4.049, -1.909, 10.686], [-4.049, -9.545, 10.686], [-1.35, -5.727, 10.686], [-1.35, -1.909, 10.686], [-1.35, -9.545, 10.686], [-2.711, -5.733, 12.029], [-2.714, -1.911, 12.018], [-2.706, -9.54, 12.029], [-2.699, -7.637, 12.03], [-2.706, -3.824, 12.052], [-2.701, 0.005, 12.048], [-0.036, -7.638, 12.03], [-0.034, -3.833, 12.024], [-0.035, 0.015, 12.022], [-1.431, -5.75, 13.525], [-1.452, -1.916, 13.518], [-1.426, -9.524, 13.523], [-4.126, -5.763, 13.34], [-4.121, -1.906, 13.328], [-4.133, -9.52, 13.316], [-5.315, -5.721, 14.723], [-5.336, -1.907, 14.661], [-5.29, -9.547, 14.719], [-0.057, -7.649, 14.84], [-0.045, -3.83, 14.694], [-0.071, 0.008, 14.71], [-2.71, -7.632, 14.696], [-2.735, -3.829, 14.725], [-2.725, -11.452, 14.704], [-4.005, -5.702, 16.0], [-4.19, -1.91, 16.031], [-3.882, -9.591, 15.902], [-7.833, -9.195, 17.53], [-5.79, -7.929, 17.546], [-8.908, -6.843, 17.615], [-6.746, -11.431, 17.673], [-10.085, -10.223, 17.565], [-7.763, -14.859, 17.76], [-5.691, -13.684, 17.521], [-8.844, -12.574, 17.649], [-6.774, -17.113, 17.628], [-10.002, -16.005, 17.572], [-9.473, -8.54, 19.374], [-7.324, -7.42, 19.388], [-5.146, -6.293, 19.414], [-8.404, -10.831, 19.4], [-6.231, -9.688, 19.394], [-9.472, -14.282, 19.415], [-7.263, -13.128, 19.432], [-5.112, -11.979, 19.409], [-8.396, -16.561, 19.441], [-6.166, -15.448, 19.424], [-7.839, -9.128, 21.239], [-5.679, -7.982, 21.239], [-8.918, -6.837, 21.239], [-6.759, -11.418, 21.239], [-9.998, -10.273, 21.239], [-7.839, -14.854, 21.239], [-5.679, -13.709, 21.239], [-8.918, -12.564, 21.239], [-6.759, -17.145, 21.239], [-9.998, -16.0, 21.239], [-9.458, -8.555, 23.019], [-7.299, -7.41, 23.019], [-5.139, -6.264, 23.019], [-8.379, -10.846, 23.019], [-6.219, -9.7, 23.019], [-9.458, -14.282, 23.019], [-7.299, -13.136, 23.019], [-5.139, -11.991, 23.019], [-8.379, -16.572, 23.019], [-6.219, -15.427, 23.019]]}, "notes_on_the_results": {"known_limit": "There is no Hubbard U, and no spin unless the metal is a magnet, so the oxide's metal ions at the cut face may be poorly described. "}, "run_times": ["search of a film's placings with PET-MAD (100 atoms): 69 s on 16 vCPUs (AMD EPYC).", "r²SCAN+rVV10 relaxation of a slab, 5 runs (40 to 100 atoms): 45 to 385 s each on 16 vCPUs (AMD EPYC)."]}